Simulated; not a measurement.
{"formula": "CsRb2SbCl6", "space_group": "R3", "property": "orbital make-up of the electronic states", "method": {"name": "r²SCAN+rVV10, with Löwdin's projections of the states", "program": "our DFT code", "known_error": "In our tests on 61 crystals, our DFT code and VASP agreed within 0.05 eV on a centre and 1 point on a share nine times in ten, but another choice of orbitals often changes a share by 10 to 60% of itself, and typically moves a centre by 0.1 eV, or by 0.3 for an early metal's d and 0.7 for a metal's p."}, "notes": ["Our DFT code projects the states on free atoms' orbitals, made orthogonal by Löwdin's method, and our own script averages over energy, so counts and shares are approximate.", "A shell's centre is the mean energy of the middle 80% of its filled states, over all its element's atoms, and its marks are the means around their 10% and 90% points. Its count includes its share of the bonds, so a formally empty shell has one too.", "Energies are from the valence-band top, and states are counted down to −17 eV. A shell may have gaps between its marks, so its centre is a mean and needn't be a level. Weight in a distant band can pull a mark far out, and the centre too.", "The shares of the highest filled and the lowest empty state are means over any states that are degenerate with them. Those within 0.3 eV can differ, since a flatter band nearby can outweigh that state.", "The rest of the states lies in shells that aren't named, such as most elements' outer s, or in no orbital, as between the atoms. Most metals' empty p shells aren't projected on, so their neighbours' counts and shares take in part of that weight.", "The empty d shell of Cs isn't projected on, so the other atoms' shares take in part of that weight.", "These states are calculated without spin–orbit coupling, which would split Cs 5p, Rb 4p and Sb 5p.", "The remaining notes are on the crystal's structure and ground state.", "The gap of a halide in r²SCAN+rVV10 is typically 25 to 35% too narrow, by our tests.", "With spin–orbit coupling a gap in r²SCAN+rVV10 is usually too narrow, so it needn't be nearer the real one than the gap without."], "values": {"filled_shells": {"Cs 5p": {"electrons_per_atom": 6.0, "centre_eV": -6.97, "lower_mark_eV": -7.0, "upper_mark_eV": -6.6}, "Rb 4p": {"electrons_per_atom": 6.0, "centre_eV": -9.51, "lower_mark_eV": -9.6, "upper_mark_eV": -9.5}, "Sb 5s": {"electrons_per_atom": 2.0, "centre_eV": -6.86, "lower_mark_eV": -11.7, "upper_mark_eV": -0.1}, "Sb 5p": {"electrons_per_atom": 1.9, "centre_eV": null, "lower_mark_eV": null, "upper_mark_eV": -3.6}, "Cl 3p": {"electrons_per_atom": 5.6, "centre_eV": -1.93, "lower_mark_eV": -3.5, "upper_mark_eV": -1.2}}, "shares_within_0.3_eV_of_the_valence_band_top_percent": {"Cl 3p": 74, "Sb 5s": 22, "the rest": 3}, "shares_within_0.3_eV_of_the_conduction_band_bottom_percent": {"Sb 5p": 59, "Cl 3p": 24, "the rest": 17}, "shares_of_the_highest_filled_state_percent": {"Cl 3p": 74, "Sb 5s": 22, "Sb 5p": 1, "the rest": 3}, "shares_of_the_lowest_empty_state_percent": {"Sb 5p": 55, "Cl 3p": 22, "the rest": 23}}, "structure": {"cell": {"a": 8.091, "c": 19.445}, "sites": [["Cs", "3a", 0, 0, 0], ["Rb", "3a", 0, 0, 0.2185], ["Rb", "3a", 0, 0, 0.7338], ["Sb", "3a", 0, 0, 0.5137], ["Cl", "9b", 0.0084, 0.7518, 0.5968], ["Cl", "9b", 0.0624, 0.3536, 0.1111]], "relaxed_in": "r²SCAN+rVV10", "starting_structure": "a calculated one from the Alexandria database"}, "ground_state": {"method": "r²SCAN+rVV10", "program": "our DFT code", "energy_above_hull_meV_per_atom": 61, "magnetic_order": "none"}, "notes_on_the_results": {"notes": ["Part of Sb 5p lies far down, among the s bands, which pull its lower mark down to −14.3 eV, and can pull its centre too, which comes out at −4.92 eV, so neither is given as a value.", "The highest energy at which Cs 5p holds most of the states is −6.80 eV, and the next band begins 3.00 eV above that. The highest energy at which Rb 4p holds most of the states is −9.40 eV, and the next band begins 1.10 eV above that."]}, "run_times": {"this_property": ["Our DFT code, r²SCAN+rVV10 single point with density of states (10 atoms, 4×4×4 k-mesh, 9×9×9 k-mesh for the density of states): 66 s on 16 vCPUs (Intel Xeon)."]}}